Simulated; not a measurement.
{"formula": "MgMnP2O7", "space_group": "C2", "property": "Bader charges", "method": {"name": "r²SCAN+U (U = 1.7 eV on Mn), with Bader's analysis of the density", "program": "our DFT code", "known_error": "In our tests on over 100 crystals, our DFT code's and VASP's mean charges of an element differed by 0.01 e in the median, and by about 0.3 e at most, in perchlorates, where our DFT code's match a calculation with all the electrons."}, "notes": ["Sites are numbered by element in the order of the structure's list, and are given only where an element's atoms differ by 0.05 e or more.", "A Bader charge is not an oxidation state: in a salt it's usually smaller, and in an alloy it also counts how the atoms share the space.", "Our own script averages the atoms' charges, and gives any maximum of the density on a bond between two like atoms of a non-metal or metalloid to those atoms.", "The remaining notes are on the crystal's structure and ground state.", "In our tests on oxides of divalent Mn or Ni, the gap in r²SCAN with a U was mostly too narrow, by up to 1.8 eV.", "r²SCAN+U can choose the wrong magnetic order, or give one to a crystal that really has none."], "values": {"mean_charges_e": {"Mg": 1.79, "Mn": 1.61, "P": 3.9, "O": -1.6}, "charges_of_unlike_sites_e": {"O1": -1.64, "O2": -1.59, "O3": -1.6, "O4": -1.58}, "mean_basin_volumes_Å3": {"Mg": 4.8, "Mn": 10.7, "P": 2.7, "O": 14.3}}, "structure": {"cell": {"a": 6.549, "b": 8.401, "c": 4.522, "beta": 102.93}, "sites": [["Mg", "2a", 0, 0, 0], ["Mn", "2a", 0, 0.3806, 0], ["P", "4c", 0.2156, 0.6793, 0.4088], ["O", "2b", 0, 0.6387, 0.5], ["O", "4c", 0.1258, 0.1858, 0.2889], ["O", "4c", 0.201, 0.8343, 0.2351], ["O", "4c", 0.2448, 0.5359, 0.2141]], "relaxed_in": "r²SCAN+U (U = 1.7 eV on Mn)", "starting_structure": "a calculated one from the Materials Project"}, "ground_state": {"method": "r²SCAN+U", "program": "our DFT code", "energy_above_hull_meV_per_atom": 0, "magnetic_order": "antiferromagnetic"}, "run_times": {"this_property": ["Our DFT code, r²SCAN+U single point with Bader charges (22 atoms, 180 k-points, spin-polarised): 32 s on 16 vCPUs (AMD EPYC)."]}}